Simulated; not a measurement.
{"formula": "Sr2RuH6", "space_group": "Fm-3m", "property": "elastic stiffness", "method": {"name": "r²SCAN, from the stresses under strains of about 1% with the atoms relaxed, at 0 K", "program": "dft", "known_error": "In our tests of r²SCAN on semiconductors and insulators without moments, the bulk modulus was typically 6% from the measured one (167 crystals), and the shear modulus 4%, mostly too high (57)."}, "notes": ["The constants are the independent ones, in Voigt's notation.", "The first three moduli are a polycrystal's, as Hill's means of Reuss's and Voigt's bounds, and they give the sound speeds and the Debye temperature. The hydrostatic bulk modulus is a single crystal's, in the limit of zero pressure. The minimum conductivity is Cahill's estimate of what vibrations alone would carry in the same solid fully disordered, at high temperature, and isn't the crystal's.", "An elastically stable crystal can still have unstable vibrations.", "The remaining notes are on the crystal's structure and ground state.", "The gap in r²SCAN is typically 20 to 30% too narrow, by our tests."], "values": {"bulk_modulus_GPa": 52.5, "shear_modulus_GPa": 34.7, "young_modulus_GPa": 85.3, "poisson_ratio": 0.23, "elastically_stable": true, "elastic_constants_GPa": {"C11": 109, "C12": 24.2, "C44": 30.3}, "density_g_per_cm3": 4.29, "hydrostatic_bulk_modulus_GPa": 52.5, "bulk_modulus_bounds_GPa": [52.5, 52.5], "shear_modulus_bounds_GPa": [34.2, 35.2], "universal_anisotropy_index": 0.14, "bulk_over_shear_modulus": 1.51, "young_moduli_along_x_y_z_GPa": [100, 100, 100], "linear_compressibilities_along_x_y_z_per_TPa": [6.35, 6.35, 6.35], "longitudinal_sound_speed_km_per_s": 4.8, "transverse_sound_speed_km_per_s": 2.84, "mean_sound_speed_km_per_s": 3.15, "debye_temperature_K": 408, "minimum_lattice_thermal_conductivity_W_per_m_K": 1.1}, "measured": ["Measured: density 4.25 g/cm³ (fluorite-type metal lattice)."], "structure": {"cell": {"a": 7.591}, "sites": [["Sr", "8c", 0.25, 0.25, 0.25], ["Ru", "4a", 0, 0, 0], ["H", "24e", 0.2261, 0, 0]], "relaxed_in": "r²SCAN", "starting_structure": "a measured one from the Crystallography Open Database"}, "ground_state": {"method": "r²SCAN", "program": "dft", "energy_above_hull_meV_per_atom": 0, "magnetic_order": "none"}, "run_times": {"this_property": ["r²SCAN relaxation in a fixed cell for the elastic constants, 3 runs (9 atoms, 6×6×6 k-mesh): from 3 s (1 step) to 16 s (4 steps) on 4 vCPUs, summing to 28 s."]}}